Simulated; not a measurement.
{"formula": "CeMnNi4", "space_group": "F-43m", "property": "electric field gradients and quadrupole couplings", "method": {"name": "r²SCAN", "program": "our DFT code", "known_error": "In our tests on 74 crystals, none a known magnet or with a U, 83 quadrupole couplings lay typically 10% from the measured ones, but small ones can be far off, and in four salts with nearly degenerate d orbitals Fe's Mössbauer splittings were mostly 1.6 to 3 times too large."}, "notes": ["The gradients are for atoms at rest. Vzz is the tensor's principal value of largest size. A coupling is the size of eQVzz/h, for the isotope's tabulated quadrupole moment Q (Stone, IAEA, INDC(NDS)-0833, 2021).", "Spin–orbit coupling is left out, which can move the gradients at and beside Ce. In our tests it moved some heavy elements' by next to nothing, and Bi's in Bi₂Se₃ by over half.", "The gradient at Ni is less sure than the known error says. In our repeats of gradients over 0.3 × 10²¹ V/m² that passed our other checks, our DFT code's and VASP's sizes differed by over a quarter at 17 of 48 sites of Ni and 12 of 44 of Ir, against 4% of all others.", "The gradients are those of the magnetic state, whose order, uneven filling of the orbitals or slight distortion can give a site a gradient or an asymmetry that the structure's symmetry forbids. Where it makes a site's atoms differ, the largest is given. An NQR line leaves out the hyperfine field of that order, which would split it.", "The remaining notes are on the crystal's structure and ground state.", "r²SCAN leaves the 4f electron of trivalent Ce at the Fermi level, which can make an insulator a metal. A partly filled 4f shell has several states in r²SCAN, and a calculation can end in one that is up to 0.1 eV per atom above the lowest.", "r²SCAN can give a metal moments that are too large, or that the real one lacks, and can choose the wrong order."], "structure": {"cell": {"a": 6.913}, "sites": [["Ce", "4a", 0, 0, 0], ["Mn", "4c", 0.25, 0.25, 0.25], ["Ni", "16e", 0.6236, 0.6236, 0.6236]], "relaxed_in": "r²SCAN", "starting_structure": "a calculated one from the Materials Project"}, "values": {"sites": {"Ce": {"Vzz_1e21_V_per_m2": 0.0}, "Mn": {"Vzz_1e21_V_per_m2": 0.0}, "Ni": {"Vzz_1e21_V_per_m2": -3.42, "asymmetry": 0.0, "Vzz_axis": "along ⟨111⟩", "isotope": "61Ni", "quadrupole_coupling_size_MHz": 13.4, "highest_NQR_line_MHz": 6.7}}}, "ground_state": {"method": "r²SCAN", "program": "our DFT code", "energy_above_hull_meV_per_atom": 6, "magnetic_order": "ferromagnetic"}, "notes_on_the_results": {"notes": ["Among the atoms of Ni, Vzz lies along 4 different directions.", "By Löwdin's projections, Ni's d orbitals hold 8.82 electrons, and dxy + dx²−y² − (dxz + dyz)/2 − dz² is +0.08, with z along the axis of Vzz. These counts move charge from anions to cations, so they compare only between sites with like neighbours, and to about 0.03 electron. A positive imbalance makes Vzz more positive, but uneven p orbitals, which aren't counted, often outweigh it."]}, "run_times": {"this_property": ["Our DFT code, r²SCAN single point with electric field gradients (6 atoms, 17×17×17 k-mesh, spin-polarised): 47 s on 16 vCPUs (AMD EPYC).", "Our DFT code, r²SCAN single point with electric field gradients (6 atoms, 13×13×13 k-mesh, spin-polarised): 86 s on 4 vCPUs (AMD EPYC).", "Our DFT code, r²SCAN single point (6 atoms, 10×10×10 k-mesh, spin-polarised): 89 s on 4 vCPUs (AMD EPYC).", "Together these used 24 vCPU-minutes."]}}